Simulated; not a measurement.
{"material": "amorphous Ti₀.₉Sc₀.₁O₁.₉₅ on GaN", "family": "amorphous insulators on GaN and silicon carbide", "design": {"channel": "GaN", "host": "Ti", "guest": "Sc", "share": 0.1, "nitrogen": 0}, "what": "one cell of amorphous Ti₀.₉Sc₀.₁O₁.₉₅", "formula": "Sc4Ti32O70", "method": "Quenched from the melt with the learned potential PET-MAD, which also gave the vibrations, and relaxed with its cell in r²SCAN (our DFT code). The gap with vibrations is from one snapshot, so its difference from the gap at rest is noisy. A gap is at Γ. It passes over one filled level for every 20 anions, and up to as many empty ones that are spread over fewer than ten atoms. The number of empty levels that are passed over is 1 in r²SCAN, 1 in HSE06, and in dielectric-dependent PBE0 1 at rest and 4 in the snapshot. So those four gaps may not all end on the same level. With 1 empty level passed over in each, and the same filled ones, the gaps would be 3.37, 4.57, 5.10 and 4.59 eV. Our DFT code is version 0.2.0, and VASP is version 6.6.1, in our patched build r10. PET-MAD gives forces in two ways, as the gradient of its energy and by a quicker direct prediction, which needn't agree with it. This cell was quenched with the gradient, and the glasses in the method's own check against measurements with the direct forces. The optical permittivity is from r²SCAN in VASP.", "check_against_measurements": {"summary": "Barriers for holes were compared with 18 photoemission values from three groups, mostly of simple oxides on GaN. A change of insulator within one group's values was 0.63 eV off, against 1.03 eV for predicting no change, but among the metal oxides alone it was hardly better than predicting no change. Barriers for electrons failed the same check (1.6 eV off, no better than no change), and oxynitrides, the interface's own dipole and the other properties are unchecked.", "properties": {"barrier for holes": {"bar": "missed, with an error in a change of 0.63 eV, where 0.5 was allowed and predicting no change gives 1.03", "least_change_taken_as_resolved": "0.65 eV"}}, "failed": {"barrier for electrons": "an error in a change of 1.63 eV, against a bar of 0.50 and 1.60 for predicting no change"}}, "known_limit": "Against 12 measured cases on GaN and SiC, ten of this method's conduction edges were within about 0.8 eV, as often high as low. MgO's was about 3 eV too low, and that of an oxide of Al and Ti 1.5 eV too high. So a change in the barrier for electrons between insulators was no better than predicting none.", "caveats": ["By our own rule, a cell is partly crystallised if its cations' strongest Bragg peak is over half a perfect crystal's. Glassy ones have 0.15 to 0.4 of it, and some lie between.", "The hybrid's gaps of these glasses can miss those of real films by about 2 eV either way. Silica's is 9.9 eV against a measured 8.9 (Afanas'ev and Stesmans, 2000), and MgO's barriers on GaN are 2.3 eV for holes and 0.1 for electrons, against a measured 1.2 and 2.8 (Supardan and colleagues, 2019)."], "quench_ps": 14.1, "partly_crystallised": false, "density_g_cm3": 3.372, "optical_permittivity_zz": 4.439, "gap_ev": {"r2scan": 3.372, "hse06": 4.574, "dielectric_dependent_pbe0": 5.103, "dielectric_dependent_pbe0_with_vibrations": 4.923}, "cations": {"Sc": {"anions_around": 6.0, "median_bond_angstrom": 2.087}, "Ti": {"anions_around": 5.438, "median_bond_angstrom": 1.93}}, "largest_force_left_ev_angstrom": 0.512, "structure_from_learned_potential": {"lattice_angstrom": [[11.279, 0.0, 0.0], [0.0, 11.279, 0.0], [0.0, 0.0, 11.279]], "sites_fractional": [["Ti", 0.1488, 0.5728, 0.5774], ["Ti", 0.5994, 0.2558, 0.6269], ["Sc", 0.9119, 0.1412, 0.0067], ["O", 0.7143, 0.3231, 0.5236], ["O", 0.5012, 0.3991, 0.5116], ["Ti", 0.1472, 0.9764, 0.4321], ["O", 0.9104, 0.2611, 0.8836], ["Ti", 0.1437, 0.792, 0.1931], ["O", 0.1107, 0.4025, 0.9079], ["O", 0.8107, 0.2371, 0.134], ["O", 0.8991, 0.0289, 0.71], ["O", 0.8327, 0.6966, 0.6602], ["O", 0.4503, 0.7246, 0.0295], ["Ti", 0.7157, 0.6065, 0.274], ["O", 0.1082, 0.2204, 0.7192], ["O", 0.212, 0.4372, 0.6853], ["O", 0.4856, 0.8342, 0.6224], ["O", 0.4286, 0.5524, 0.7177], ["O", 0.9289, 0.8492, 0.5376], ["Ti", 0.3704, 0.4429, 0.6152], ["O", 0.9264, 0.8078, 0.8183], ["Ti", 0.9197, 0.6605, 0.097], ["O", 0.0278, 0.557, 0.7169], ["O", 0.1125, 0.6296, 0.1813], ["O", 0.6973, 0.902, 0.6017], ["Ti", 0.9133, 0.6309, 0.7997], ["Ti", 0.4986, 0.696, 0.7317], ["Ti", 0.076, 0.3776, 0.7508], ["O", 0.8053, 0.5135, 0.8404], ["Sc", 0.0386, 0.5144, 0.3195], ["Ti", 0.395, 0.8825, 0.3294], ["O", 0.4384, 0.0223, 0.2575], ["O", 0.4318, 0.4906, 0.2409], ["O", 0.2867, 0.2036, 0.1506], ["O", 0.6331, 0.8953, 0.0486], ["O", 0.5991, 0.642, 0.5918], ["Ti", 0.6189, 0.7423, 0.0336], ["O", 0.0609, 0.2203, 0.0747], ["O", 0.2503, 0.6353, 0.9818], ["Ti", 0.8873, 0.6916, 0.5031], ["Ti", 0.5358, 0.9871, 0.6824], ["O", 0.2954, 0.9177, 0.4543], ["O", 0.9026, 0.3843, 0.3319], ["O", 0.6069, 0.6675, 0.8547], ["Ti", 0.8592, 0.3858, 0.1782], ["Ti", 0.1339, 0.5367, 0.0196], ["O", 0.3729, 0.7718, 0.7998], ["Ti", 0.9106, 0.3541, 0.5057], ["O", 0.36, 0.0192, 0.6912], ["O", 0.5127, 0.1525, 0.0507], ["Ti", 0.364, 0.1614, 0.7746], ["O", 0.6144, 0.6898, 0.1899], ["O", 0.5746, 0.2789, 0.2205], ["O", 0.8235, 0.5206, 0.5173], ["O", 0.685, 0.3493, 0.9391], ["Ti", 0.1929, 0.2789, 0.0173], ["Ti", 0.659, 0.2404, 0.057], ["O", 0.0365, 0.6386, 0.4568], ["O", 0.5272, 0.8182, 0.3878], ["O", 0.4121, 0.9495, 0.9635], ["O", 0.0094, 0.6382, 0.9466], ["O", 0.9954, 0.0004, 0.9515], ["O", 0.1173, 0.9931, 0.5943], ["Ti", 0.8015, 0.3307, 0.7987], ["O", 0.7287, 0.4729, 0.1705], ["Ti", 0.2276, 0.2512, 0.3006], ["Ti", 0.014, 0.1151, 0.6383], ["O", 0.3862, 0.2647, 0.3428], ["O", 0.6318, 0.4267, 0.7138], ["O", 0.9834, 0.8087, 0.1014], ["O", 0.3036, 0.7852, 0.2437], ["O", 0.5023, 0.4815, 0.9635], ["Ti", 0.6675, 0.4857, 0.541], ["O", 0.7143, 0.2139, 0.7294], ["Ti", 0.4432, 0.1685, 0.1987], ["Sc", 0.3913, 0.5532, 0.075], ["O", 0.1912, 0.8592, 0.0529], ["Ti", 0.6236, 0.4961, 0.8644], ["O", 0.4117, 0.2849, 0.6806], ["Ti", 0.6208, 0.7864, 0.5128], ["O", 0.7459, 0.7223, 0.4177], ["O", 0.1971, 0.7145, 0.6169], ["O", 0.1551, 0.3843, 0.2945], ["Ti", 0.5692, 0.0109, 0.9472], ["O", 0.5132, 0.1195, 0.8131], ["O", 0.2879, 0.5225, 0.5017], ["Ti", 0.0444, 0.8578, 0.9373], ["O", 0.2485, 0.4285, 0.0761], ["O", 0.9747, 0.4776, 0.111], ["O", 0.6125, 0.9261, 0.8145], ["O", 0.1779, 0.8662, 0.8384], ["O", 0.0883, 0.8813, 0.3171], ["O", 0.5649, 0.1077, 0.5757], ["O", 0.161, 0.1234, 0.3749], ["Sc", 0.2568, 0.8661, 0.6807], ["O", 0.6302, 0.5086, 0.3771], ["O", 0.8817, 0.6312, 0.2609], ["Ti", 0.5059, 0.3937, 0.3299], ["O", 0.9521, 0.1922, 0.5139], ["O", 0.915, 0.3587, 0.6799], ["O", 0.7793, 0.6812, 0.0286], ["Ti", 0.8513, 0.8784, 0.6742], ["O", 0.2748, 0.2009, 0.9019], ["O", 0.0496, 0.4255, 0.5026], ["Ti", 0.3251, 0.8174, 0.9545], ["O", 0.7164, 0.1099, 0.9814]]}, "structure_after_r2scan": {"lattice_angstrom": [[11.046, 0.211, -0.29], [0.211, 11.39, 0.017], [-0.29, 0.017, 11.095]], "sites_fractional": [["Ti", 0.1503, 0.5773, 0.5926], ["Ti", 0.6399, 0.2391, 0.6427], ["Sc", 0.9077, 0.1467, 0.043], ["O", 0.7267, 0.3087, 0.5241], ["O", 0.4904, 0.3929, 0.5075], ["Ti", 0.1564, 0.9927, 0.4011], ["O", 0.8768, 0.3061, 0.9723], ["Ti", 0.1516, 0.7966, 0.1705], ["O", 0.1127, 0.3721, 0.9069], ["O", 0.7995, 0.2287, 0.1724], ["O", 0.9077, 0.0223, 0.7078], ["O", 0.7756, 0.7139, 0.6838], ["O", 0.4412, 0.7689, 0.0158], ["Ti", 0.7195, 0.5944, 0.272], ["O", 0.1212, 0.2005, 0.708], ["O", 0.2148, 0.469, 0.7193], ["O", 0.4995, 0.8278, 0.622], ["O", 0.4474, 0.5305, 0.7546], ["O", 0.9226, 0.8254, 0.571], ["Ti", 0.3705, 0.4319, 0.6347], ["O", 0.9239, 0.8134, 0.8304], ["Ti", 0.9294, 0.6667, 0.0844], ["O", 0.9852, 0.607, 0.6988], ["O", 0.1134, 0.6439, 0.186], ["O", 0.6936, 0.9086, 0.5679], ["Ti", 0.879, 0.6455, 0.8143], ["Ti", 0.4835, 0.6913, 0.7203], ["Ti", 0.0902, 0.3568, 0.7284], ["O", 0.7681, 0.5164, 0.8444], ["Sc", 0.0409, 0.5347, 0.3098], ["Ti", 0.4051, 0.8736, 0.3214], ["O", 0.4555, 0.0094, 0.2594], ["O", 0.4097, 0.5055, 0.2565], ["O", 0.2858, 0.1539, 0.1297], ["O", 0.639, 0.8896, 0.0201], ["O", 0.5749, 0.6201, 0.5848], ["Ti", 0.6182, 0.736, 0.0141], ["O", 0.0575, 0.2218, 0.1267], ["O", 0.2597, 0.5834, 0.0094], ["Ti", 0.8908, 0.6732, 0.5509], ["Ti", 0.5525, 0.9898, 0.6593], ["O", 0.3036, 0.9155, 0.4427], ["O", 0.9059, 0.4029, 0.3449], ["O", 0.5954, 0.6877, 0.8411], ["Ti", 0.8742, 0.3739, 0.1789], ["Ti", 0.1315, 0.4976, 0.0193], ["O", 0.3572, 0.7749, 0.7829], ["Ti", 0.9011, 0.3581, 0.5103], ["O", 0.3717, 0.0185, 0.6689], ["O", 0.526, 0.1426, 0.0516], ["Ti", 0.3705, 0.1448, 0.7741], ["O", 0.6124, 0.6804, 0.179], ["O", 0.5605, 0.2888, 0.2115], ["O", 0.8151, 0.5035, 0.5543], ["O", 0.6353, 0.3478, 0.9391], ["Ti", 0.1815, 0.2451, 0.0128], ["Ti", 0.6503, 0.2482, 0.0729], ["O", 0.0261, 0.6207, 0.4661], ["O", 0.534, 0.7946, 0.3835], ["O", 0.4283, 0.985, 0.9076], ["O", 0.0036, 0.6019, 0.9433], ["O", 0.0136, 0.0377, 0.9522], ["O", 0.1101, 0.9881, 0.5587], ["Ti", 0.7981, 0.344, 0.8313], ["O", 0.7438, 0.4661, 0.1605], ["Ti", 0.2014, 0.2688, 0.2603], ["Ti", 0.0141, 0.1045, 0.628], ["O", 0.37, 0.2643, 0.3139], ["O", 0.6285, 0.396, 0.7081], ["O", 0.9952, 0.8114, 0.0699], ["O", 0.3213, 0.7706, 0.2232], ["O", 0.5356, 0.5523, 0.0049], ["Ti", 0.6518, 0.4734, 0.5426], ["O", 0.7576, 0.2056, 0.7519], ["Ti", 0.4372, 0.1562, 0.1949], ["Sc", 0.4048, 0.6202, 0.1167], ["O", 0.2027, 0.8629, 0.0266], ["Ti", 0.5939, 0.5, 0.8685], ["O", 0.3662, 0.2785, 0.6799], ["Ti", 0.6303, 0.7678, 0.5177], ["O", 0.7535, 0.6899, 0.4312], ["O", 0.2032, 0.7193, 0.6063], ["O", 0.1485, 0.3925, 0.3305], ["Ti", 0.6061, 0.0237, 0.9277], ["O", 0.5388, 0.1311, 0.7865], ["O", 0.2835, 0.5152, 0.5176], ["Ti", 0.0542, 0.8937, 0.9176], ["O", 0.229, 0.3705, 0.1054], ["O", 0.994, 0.4753, 0.129], ["O", 0.669, 0.9477, 0.7877], ["O", 0.1758, 0.9115, 0.8093], ["O", 0.0973, 0.8983, 0.2824], ["O", 0.5769, 0.1097, 0.5607], ["O", 0.165, 0.1368, 0.354], ["Sc", 0.2548, 0.878, 0.648], ["O", 0.6342, 0.4876, 0.3691], ["O", 0.8765, 0.6406, 0.2414], ["Ti", 0.4869, 0.3914, 0.3305], ["O", 0.9401, 0.1952, 0.5148], ["O", 0.9234, 0.3552, 0.729], ["O", 0.7876, 0.6903, 0.9979], ["Ti", 0.8263, 0.8862, 0.6919], ["O", 0.2766, 0.1853, 0.8963], ["O", 0.053, 0.4061, 0.5638], ["Ti", 0.3352, 0.8637, 0.9213], ["O", 0.7316, 0.1127, 0.9882]]}, "run_times": ["r²SCAN and HSE06 on the channel's crystal in our DFT code (4 atoms): 11 s on 16 vCPUs (Intel Xeon).", "melt and quench of the insulator on the channel with PET-MAD, 10 runs (289 atoms): 731 to 1,846 s each on 16 vCPUs (AMD EPYC, Intel Xeon).", "r²SCAN relaxation of the stack in our DFT code, 10 runs (379 atoms): 341 to 1,014 s each on 16 vCPUs (AMD EPYC, Intel Xeon).", "melt, quench and vibrations of the glass with PET-MAD, on its energy's gradient, 6 runs (106 atoms): 3,785 to 3,989 s each on 4 vCPUs (AMD EPYC).", "r²SCAN relaxation of the glass in our DFT code, 6 runs (106 atoms): 157 to 917 s each on 16 vCPUs (AMD EPYC, Intel Xeon).", "levels of the glass in our DFT code, once with HSE06 and twice with dielectric-dependent PBE0, 6 runs (106 atoms): 268 to 999 s each on 16 vCPUs (AMD EPYC, Intel Xeon)."]}